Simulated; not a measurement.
{"formula": "MnAu6", "space_group": "P4/mmm", "property": "magnetic moments under pressure", "method": {"name": "r²SCAN, from cells of slightly less and more volume with the shape and atoms relaxed, at 0 K", "program": "dft", "known_error": "In our tests of r²SCAN on three strongly magnetic metals, the net moment's fall with pressure was within 12% of the measured one in two of them, but three times too small in YFe₂, and in 29 crystals whose d ln m/d ln V was 1 or more, another meta-GGA found no magnetic order in half, and typically differed by a factor of two in the rest."}, "notes": ["The values leave out spin–orbit coupling.", "The remaining notes are on the crystal's structure and ground state.", "r²SCAN can give a metal moments that are too large, or that the real one lacks, and can choose the wrong order."], "caution": "The crystal's structure or ground state is in some doubt; see the notes after the results.", "structure": {"cell": {"a": 3.993, "c": 8.153}, "sites": [["Mn", "1a", 0, 0, 0], ["Au", "1b", 0, 0, 0.5], ["Au", "1c", 0.5, 0.5, 0], ["Au", "4i", 0, 0.5, 0.2553]], "relaxed_in": "r²SCAN", "starting_structure": "a calculated one from the Alexandria database"}, "values": {"log_moment_slope_with_log_volume": 0.23, "hydrostatic_bulk_modulus_GPa": 126}, "ground_state": {"method": "r²SCAN", "program": "dft", "energy_above_hull_meV_per_atom": 70, "magnetic_order": "antiferromagnetic"}, "notes_on_the_results": {"notes": ["With 2% less and more volume (steps of 0.02 in ln V), and the shape and atoms relaxed, in the same magnetic order, the pressure changes by +2.66 and −2.37 GPa, which is a bulk modulus of 126 GPa. Each 1% of volume changes a by 0.33% and c by 0.33%.", "The integral of the spin density's size, which is 0.69 μB per atom, changes by −0.48% when squeezed and by +0.45% when stretched, so d ln m/d ln V is 0.23.", "The remaining notes are on the crystal's structure and ground state.", "In its magnetic order, a distortion strains the crystal by up to 0.3%, which is averaged out in the structure that is given."]}, "run_times": {"this_property": ["r²SCAN relaxation in a fixed cell, 8 runs (14 atoms, 360 k-points, spin-polarised): from 19 s (2 steps) to 88 s (3 steps) on 16 vCPUs, summing to 7.9 min."]}}